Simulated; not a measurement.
{"formula": "ZrS2", "space_group": "P-3m1", "property": "relaxed structure and ground state", "method": {"name": "vdW-DF3-opt2", "program": "VASP 6.6.1", "in_general": "The crystal is relaxed with density functional theory in VASP, a plane-wave PAW code, using vdW-DF3-opt2, a nonlocal van der Waals functional, with spin. DFT starts from a learned potential's guess (PET-MAD or PET-OMat) where that lies near the starting structure, and from the starting structure too where the guess goes far. A few collinear magnetic orders are tried wherever a moment survives, and the relaxation keeps the starting symmetry unless such an order lowers it. All this is at 0 K, for perfectly ordered crystals, without zero-point energy, spin–orbit coupling or a Hubbard U. VASP gives the energies, forces and stresses, and our own optimiser moves the atoms and the cell, with the stress corrected for the finite cutoff."}, "values": {"volume_Å3_per_atom": 22.23, "density_g_per_cm3": 3.87, "formation_energy_eV_per_atom": -1.641, "band_gap_eV": 0.71, "least_direct_gap_eV": 1.42, "magnetic_order": "none"}, "structure": {"cell": {"a": 3.65, "c": 5.781}, "sites": [["Zr", "1a", 0, 0, 0], ["S", "2d", "1/3", "2/3", 0.2524]], "relaxed_in": "vdW-DF3-opt2", "starting_structure": "a calculated one from the Materials Project", "before_relaxation": {"space_group": "P-3m1", "cell": {"a": 3.691, "c": 6.041}, "sites": [["Zr", "1a", 0, 0, 0], ["S", "2d", "1/3", "2/3", 0.2379]]}}, "notes_on_the_results": {"notes": ["Relaxed ZrS₂: space group P-3m1, 3 atoms in the primitive cell, 22.23 Å³ per atom, 3.87 g/cm³", "Neighbours: Zr has 6 S at 2.56 Å [ZrS₆ octahedron]. S has 3 Zr at 2.56 Å. The shortest Zr–Zr distance is 3.65 Å.", "The strongest bonds, judged by their lengths, form layers, and the shortest contact between those is S–S at 3.55 Å.", "Formation energy: −1.641 eV per atom, from hcp Zr (space group P6_3/mmc) and orthorhombic S₈ (space group Fddd).", "Magnetism: no moments survive from a start with parallel spins.", "Band gap (vdW-DF3-opt2): 0.71 eV, indirect, from Γ to L. The least direct gap is 1.42 eV, at Γ."]}, "run_times": {"this_calculation": ["VASP, vdW-DF3-opt2 single point, 2 runs (3 atoms): 16 s (75 k-points, spin-polarised, light settings) and 24 s (384 k-points) on 16 vCPUs.", "The learned potential PET-OMat, finite-difference Hessian to precondition DFT's relaxation, 3 runs (3 atoms): 9 to 13 s each on 4 vCPUs (AMD EPYC), summing to 31 s.", "VASP, vdW-DF3-opt2 relaxation, 3 runs (3 atoms): from 51 s (196 k-points, 3 steps) to 57 s (320 k-points, 3 steps) on 16 vCPUs, summing to 2.7 min.", "VASP, vdW-DF3-opt2 single point with band energies, 2 runs (3 atoms, 320 k-points): 31 s (bands at 27 k-points) and 50 s (bands at 280 k-points) on 16 vCPUs (AMD EPYC).", "Together these used 77 vCPU-minutes."]}}